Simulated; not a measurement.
{"material": "amorphous Ta₀.₉Nb₀.₁O₂.₅ on Si", "family": "amorphous insulators on silicon, germanium and other cubic channels", "design": {"channel": "Si", "host": "Ta", "guest": "Nb", "share": 0.1, "nitrogen": 0}, "what": "one cell of amorphous Ta₀.₉Nb₀.₁O₂.₅", "formula": "Nb3Ta25O70", "method": "Quenched from the melt with the learned potential PET-MAD, which also gave the vibrations, and relaxed with its cell in r²SCAN (our DFT code). The gap with vibrations is from one snapshot, so its difference from the gap at rest is noisy. A gap is at Γ. It passes over one filled level for every 20 anions, and up to as many empty ones that are spread over fewer than ten atoms. The optical permittivity is from r²SCAN in VASP.", "check_against_measurements": {"summary": "This method failed its check, against internal photoemission from one group on 12 channels and photoemission from seven groups on silicon. Between channels, a change in the insulator's conduction edge over the channel's valence edge was 0.68 eV off (root mean square), where 0.5 was allowed and predicting no change gives 0.70. A change of insulator was 0.69 eV off for electrons, against 0.64, and 0.87 for holes, against 0.92. Without silica, both were about twice as far off as predicting no change. Against internal photoemission, the conduction edges of insulators other than silica lay 0.5 eV too low on silicon, on average, and 0.5 eV too high on germanium. Barriers for holes were 0.7 eV too high on average, and Al₂O₃'s and HfO₂'s on silicon 0.9 to 2.3 eV too high. Nine of the alloy channels weren't compared, SiGe among them. The channel's gap, which the barrier for electrons subtracts, is unchecked, as are the density, the permittivity and the bonds.", "properties": {}}, "caveats": ["By our own rule, a cell is partly crystallised if its cations' strongest Bragg peak is over half a perfect crystal's. Glassy ones have 0.15 to 0.4 of it, and some lie between.", "The hybrid's gaps of these glasses can miss those of real films by about 2 eV either way. Silica's is 9.9 eV against a measured 8.9 (Afanas'ev and Stesmans, 2000)."], "quench_ps": 14.1, "partly_crystallised": false, "density_g_cm3": 6.671, "optical_permittivity_zz": 4.221, "gap_ev": {"r2scan": 3.852, "hse06": 4.904, "dielectric_dependent_pbe0": 5.551, "dielectric_dependent_pbe0_with_vibrations": 5.316}, "cations": {"Nb": {"anions_around": 5.0, "median_bond_angstrom": 1.862}, "Ta": {"anions_around": 5.6, "median_bond_angstrom": 1.947}}, "largest_force_left_ev_angstrom": 0.025, "structure_from_learned_potential": {"lattice_angstrom": [[11.36, 0.0, 0.0], [0.0, 11.36, 0.0], [0.0, 0.0, 11.36]], "sites_fractional": [["Nb", 0.9449, 0.8809, 0.0834], ["Ta", 0.4005, 0.8994, 0.4284], ["Nb", 0.6401, 0.4092, 0.8825], ["O", 0.2762, 0.841, 0.7865], ["Ta", 0.7002, 0.8198, 0.876], ["O", 0.3624, 0.2249, 0.9251], ["O", 0.9427, 0.0505, 0.0585], ["Ta", 0.4112, 0.7558, 0.7282], ["O", 0.6013, 0.3687, 0.2235], ["O", 0.6108, 0.7166, 0.967], ["O", 0.6312, 0.6027, 0.3643], ["O", 0.3455, 0.354, 0.7454], ["O", 0.5615, 0.8109, 0.7638], ["Ta", 0.6872, 0.7457, 0.446], ["O", 0.8531, 0.1988, 0.323], ["O", 0.2969, 0.6665, 0.128], ["O", 0.7155, 0.5054, 0.7694], ["O", 0.9571, 0.5428, 0.7465], ["O", 0.3838, 0.6658, 0.9009], ["O", 0.6553, 0.9693, 0.9261], ["O", 0.269, 0.9873, 0.969], ["O", 0.4196, 0.5901, 0.6971], ["Ta", 0.8952, 0.8867, 0.6534], ["O", 0.3014, 0.7689, 0.3515], ["Ta", 0.3793, 0.1775, 0.7661], ["O", 0.9169, 0.2713, 0.114], ["Ta", 0.0683, 0.4746, 0.8444], ["Ta", 0.9078, 0.4549, 0.0698], ["O", 0.8973, 0.2582, 0.6057], ["O", 0.4907, 0.4657, 0.9175], ["O", 0.0246, 0.0994, 0.8145], ["O", 0.1265, 0.2008, 0.9955], ["O", 0.5538, 0.8225, 0.3994], ["O", 0.0645, 0.8857, 0.9652], ["O", 0.0453, 0.8748, 0.732], ["Ta", 0.9737, 0.7308, 0.4049], ["Ta", 0.834, 0.3435, 0.4534], ["O", 0.1342, 0.1757, 0.5448], ["O", 0.7853, 0.8658, 0.5231], ["O", 0.9569, 0.3567, 0.9222], ["Ta", 0.3472, 0.4968, 0.8169], ["O", 0.4752, 0.2151, 0.3696], ["O", 0.8392, 0.4856, 0.544], ["O", 0.6108, 0.2622, 0.8251], ["Ta", 0.3402, 0.9736, 0.1195], ["Ta", 0.4568, 0.6901, 0.0473], ["Ta", 0.0227, 0.2792, 0.2555], ["Ta", 0.9607, 0.1811, 0.961], ["O", 0.8072, 0.167, 0.8848], ["O", 0.7952, 0.4332, 0.3209], ["Ta", 0.0963, 0.0375, 0.4514], ["O", 0.3889, 0.7976, 0.5754], ["O", 0.7953, 0.9619, 0.7603], ["O", 0.8235, 0.7151, 0.3422], ["O", 0.003, 0.3414, 0.4054], ["O", 0.9706, 0.0254, 0.5788], ["Ta", 0.7509, 0.0821, 0.2629], ["Ta", 0.6722, 0.5179, 0.2329], ["O", 0.8273, 0.9452, 0.2138], ["O", 0.7974, 0.5683, 0.1318], ["O", 0.006, 0.5579, 0.9813], ["O", 0.6692, 0.0539, 0.3951], ["O", 0.5389, 0.5882, 0.1456], ["O", 0.2443, 0.0825, 0.7481], ["Ta", 0.4939, 0.2422, 0.2131], ["O", 0.9407, 0.7098, 0.5679], ["Ta", 0.8169, 0.5923, 0.6681], ["O", 0.207, 0.8993, 0.182], ["O", 0.4101, 0.9713, 0.2797], ["O", 0.1748, 0.2928, 0.1976], ["O", 0.0916, 0.3325, 0.7442], ["O", 0.1008, 0.6424, 0.3505], ["O", 0.4584, 0.2191, 0.6186], ["O", 0.0062, 0.4486, 0.1974], ["O", 0.0727, 0.1168, 0.3119], ["O", 0.7371, 0.399, 0.0076], ["O", 0.8307, 0.8113, 0.9921], ["Ta", 0.2649, 0.2886, 0.0468], ["Ta", 0.1958, 0.7372, 0.2356], ["Nb", 0.031, 0.1992, 0.6699], ["O", 0.2277, 0.4251, 0.952], ["O", 0.0199, 0.7757, 0.1906], ["O", 0.6729, 0.1116, 0.6436], ["O", 0.8125, 0.7469, 0.7566], ["O", 0.2435, 0.9748, 0.4624], ["O", 0.3656, 0.1401, 0.1341], ["O", 0.6825, 0.2824, 0.4807], ["Ta", 0.6744, 0.0956, 0.8075], ["Ta", 0.1616, 0.9494, 0.8367], ["O", 0.6807, 0.6614, 0.5853], ["Ta", 0.5685, 0.1564, 0.5147], ["O", 0.0278, 0.8826, 0.4077], ["O", 0.1954, 0.5627, 0.7811], ["O", 0.5, 0.0717, 0.8007], ["O", 0.6252, 0.1396, 0.1662], ["O", 0.3916, 0.3551, 0.1392], ["O", 0.4774, 0.0132, 0.5185], ["O", 0.4505, 0.8524, 0.0799]]}, "structure_after_r2scan": {"lattice_angstrom": [[11.007, -0.024, 0.032], [-0.024, 11.618, 0.058], [0.032, 0.058, 11.528]], "sites_fractional": [["Nb", 0.932, 0.8934, 0.0903], ["Ta", 0.4039, 0.9009, 0.426], ["Nb", 0.639, 0.3989, 0.8766], ["O", 0.2727, 0.8516, 0.7896], ["Ta", 0.6961, 0.8229, 0.8747], ["O", 0.3654, 0.2224, 0.9205], ["O", 0.8954, 0.0684, 0.082], ["Ta", 0.4024, 0.7627, 0.7271], ["O", 0.6025, 0.3671, 0.226], ["O", 0.6089, 0.7183, 0.9661], ["O", 0.6194, 0.6011, 0.3673], ["O", 0.3644, 0.3623, 0.747], ["O", 0.5559, 0.8151, 0.7647], ["Ta", 0.6864, 0.734, 0.4441], ["O", 0.8575, 0.2042, 0.3178], ["O", 0.289, 0.6715, 0.133], ["O", 0.7087, 0.5038, 0.7686], ["O", 0.9519, 0.5318, 0.7539], ["O", 0.3774, 0.6627, 0.906], ["O", 0.65, 0.9704, 0.9204], ["O", 0.2807, 0.9859, 0.9675], ["O", 0.4194, 0.5994, 0.7001], ["Ta", 0.9016, 0.8801, 0.6591], ["O", 0.2998, 0.7784, 0.351], ["Ta", 0.3857, 0.1871, 0.7603], ["O", 0.9192, 0.274, 0.1142], ["Ta", 0.0699, 0.4617, 0.8451], ["Ta", 0.9067, 0.4464, 0.0701], ["O", 0.8993, 0.257, 0.607], ["O", 0.4947, 0.4668, 0.9206], ["O", 0.021, 0.1034, 0.8147], ["O", 0.1259, 0.1814, 0.0006], ["O", 0.5605, 0.8249, 0.3981], ["O", 0.0509, 0.9361, 0.9737], ["O", 0.0426, 0.8801, 0.7483], ["Ta", 0.9684, 0.7388, 0.4253], ["Ta", 0.839, 0.3518, 0.46], ["O", 0.1353, 0.1718, 0.5432], ["O", 0.8114, 0.8449, 0.5109], ["O", 0.9606, 0.3429, 0.9243], ["Ta", 0.3529, 0.5024, 0.8168], ["O", 0.4738, 0.2102, 0.3645], ["O", 0.8389, 0.4867, 0.5521], ["O", 0.5991, 0.2563, 0.816], ["Ta", 0.3479, 0.9721, 0.1221], ["Ta", 0.4535, 0.6899, 0.0493], ["Ta", 0.0227, 0.2817, 0.2577], ["Ta", 0.9557, 0.1752, 0.967], ["O", 0.8041, 0.1649, 0.8775], ["O", 0.7939, 0.4406, 0.3318], ["Ta", 0.0959, 0.0379, 0.4496], ["O", 0.3881, 0.804, 0.5755], ["O", 0.7868, 0.9551, 0.7525], ["O", 0.8281, 0.699, 0.3454], ["O", 0.009, 0.3422, 0.4078], ["O", 0.9723, 0.0161, 0.579], ["Ta", 0.7644, 0.0839, 0.2512], ["Ta", 0.6666, 0.5146, 0.2386], ["O", 0.826, 0.9325, 0.2273], ["O", 0.7902, 0.5546, 0.1301], ["O", 0.0064, 0.544, 0.9795], ["O", 0.6775, 0.0655, 0.383], ["O", 0.5344, 0.588, 0.1474], ["O", 0.2416, 0.096, 0.7502], ["Ta", 0.4976, 0.2365, 0.2106], ["O", 0.9574, 0.7053, 0.5878], ["Ta", 0.8164, 0.593, 0.6741], ["O", 0.2077, 0.9072, 0.1822], ["O", 0.4189, 0.9726, 0.2777], ["O", 0.177, 0.2887, 0.1919], ["O", 0.0987, 0.3287, 0.741], ["O", 0.0902, 0.6559, 0.3507], ["O", 0.453, 0.2168, 0.6065], ["O", 0.0027, 0.4454, 0.2008], ["O", 0.0746, 0.1189, 0.3134], ["O", 0.7384, 0.3874, 0.9989], ["O", 0.828, 0.8204, 0.9918], ["Ta", 0.2678, 0.2809, 0.0425], ["Ta", 0.1887, 0.746, 0.2372], ["Nb", 0.036, 0.198, 0.6707], ["O", 0.2261, 0.4135, 0.9477], ["O", 0.022, 0.7816, 0.168], ["O", 0.6762, 0.1119, 0.6368], ["O", 0.8096, 0.7439, 0.7606], ["O", 0.2484, 0.9797, 0.4617], ["O", 0.3684, 0.1373, 0.1309], ["O", 0.6857, 0.2828, 0.4805], ["Ta", 0.6724, 0.0918, 0.7989], ["Ta", 0.1634, 0.9691, 0.8462], ["O", 0.6784, 0.6623, 0.5877], ["Ta", 0.5721, 0.1551, 0.5075], ["O", 0.0351, 0.8834, 0.3987], ["O", 0.1934, 0.5573, 0.7816], ["O", 0.4952, 0.0684, 0.789], ["O", 0.6316, 0.1412, 0.1597], ["O", 0.3982, 0.347, 0.1287], ["O", 0.4862, 0.0115, 0.5129], ["O", 0.4544, 0.8483, 0.0837]]}, "run_times": ["r²SCAN and HSE06 on the channel's crystal in our DFT code (8 atoms): 26 s on 16 vCPUs (Intel Xeon).", "melt, quench and vibrations of the glass with PET-MAD, 6 runs (98 atoms): 965 to 2,458 s each on 4 vCPUs (AMD EPYC, Intel Xeon).", "r²SCAN relaxation of the glass in our DFT code, 6 runs (98 atoms): 195 to 579 s each on 16 vCPUs (AMD EPYC, Intel Xeon).", "levels of the glass in our DFT code, once with HSE06 and twice with dielectric-dependent PBE0, 6 runs (98 atoms): 255 to 442 s each on 16 vCPUs (AMD EPYC, Intel Xeon).", "melt and quench of the insulator on the channel with PET-MAD, 10 runs (209 atoms): 498 to 1,234 s each on 16 vCPUs (AMD EPYC, Intel Xeon).", "r²SCAN relaxation of the stack in our DFT code, 10 runs (209 atoms): 103 to 604 s each on 16 vCPUs (AMD EPYC, Intel Xeon)."]}